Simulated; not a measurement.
{"formula": "NiScGaO4", "space_group": "Imma", "property": "altermagnetism and spin splitting", "method": {"name": "r²SCAN+U (U = 2.4 eV on Ni)", "program": "dft", "known_error": "Its classing of a given order agreed with a second analysis for all 137 antiferromagnets in our tests, so it is as sure as the calculated order and structure."}, "notes": ["These values belong to the calculated collinear order, which may well not be the real one, and another order would have others.", "The remaining notes are on the crystal's structure and ground state.", "In our tests on oxides of divalent Mn or Ni, the gap in r²SCAN with a U was mostly too narrow, by up to 1.8 eV.", "r²SCAN+U can choose the wrong magnetic order, or give one to a crystal that really has none."], "values": {"is_altermagnet": false, "largest_spin_moment_within_a_sphere_μB": 1.69, "best_other_order_less_best_altermagnet_meV_per_magnetic_atom": -11}, "structure": {"cell": {"a": 5.93, "b": 6.087, "c": 8.394}, "sites": [["Ni", "4c", 0.25, 0.25, 0.25], ["Sc", "4a", 0, 0, 0], ["Ga", "4e", 0, 0.25, 0.6269], ["O", "8h", 0, 0.0063, 0.2493], ["O", "8i", 0.2421, 0.25, 0.0017]], "relaxed_in": "r²SCAN+U (U = 2.4 eV on Ni)", "starting_structure": "a calculated one from the Alexandria database"}, "ground_state": {"method": "r²SCAN+U", "program": "dft", "energy_above_hull_meV_per_atom": 29, "magnetic_order": "antiferromagnetic"}, "notes_on_the_results": {"notes": ["In the calculated order, spins are parallel out to 2.96 Å, and opposed in all of the Ni–Ni pairs at 5.18 Å and in none at 5.93 Å. The real crystal's pattern can be another.", "It isn't an altermagnet, since a translation takes one spin's atoms to the other's, which makes the two spins' bands the same at every k-point. Of the orders that were searched, the best altermagnet lies 11 meV per Ni higher. That compares the best order of each sort on the structure and k-points of the search's rougher runs, and so leaves out what each gains by relaxing."]}}